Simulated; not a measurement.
{"formula": "SrPtSbO6", "space_group": "P312", "property": "lattice thermal conductivity", "of": {"temperature_K": 600}, "method": {"name": "the phonons' Boltzmann equation with three-phonon, four-phonon and isotope scattering but none by electrons or spins, and wave-like tunnelling between branches, on forces from r²SCAN", "program": "The DFT code, phono3py 4.13 and FourPhonon 1.3, with our own scripts for the force constants", "known_error": "In our test on six metals, against the lattice's part in published calculations that have the electrons' scattering, three came within 15% and three were about 2 to 4 times too high, and four carbides and nitrides that we checked for their high values were 4 to 9 times too high."}, "notes": ["The crystal is taken as perfectly ordered, and any mixing of its elements on one kind of site, as in a solid solution, would usually lower the conductivity, and greatly if their masses differ widely.", "The conductivity is a mean over directions, for the perfect lattice as it is at 0 K, whether or not that survives to this temperature.", "The force constants were fitted to the forces in 148 randomly displaced supercells, without the long-range forces of Born charges, which need a gap.", "The forces are those of the ferromagnetic state that was calculated, at 0 K. Heat that the spins carry is left out, and so is their scattering of phonons. That scattering would lower the lattice's part, above all where the spins are disordered.", "In r²SCAN the crystal has no gap, or one of under 0.1 eV. Heat that electrons carry, which is most of a good metal's, is left out, and so is their scattering of phonons. In our test, InAs, InSb and black phosphorus, whose calculated gaps are under 0.1 eV, came within 13% of their measured conductivities. Cu, TiC and θ-TaN came within 15% of the lattice's part in published calculations that have that scattering, but W was 4 times as high. Al was about 2 to 3.5 times as high as published even without it. TiN, HfN, TaC and NbC, which were checked for their high values, were 4 to 9 times as high as published lattice parts.", "The strongest bonds set the cubic forces' share, which says little of a loosely held atom.", "The carriers' medians are weighted by the heat that each mode carries, and that of the free path needn't be the product of the other two. These medians follow whichever modes still carry the heat, so more scattering can raise them.", "The carriers' speed along a direction is only its part that way, and the figures that name no direction are of the mean.", "Branches are counted from the lowest at each wavevector.", "The phonons' mesh has 1,089 wavevectors, and a listed mode's share of the heat is that of all its equivalent wavevectors together. The modes nearest Γ also stand for the longer waves that the mesh misses, so their shares, and those of the lowest frequencies, depend on the mesh.", "Tunnelling between branches is in the conductivity, and is left out of the shares of the heat and of the medians.", "The heat capacity and the diffusivity too are the vibrations' alone.", "The supercells' electrons are smeared by 0.2 eV, which weakens any anomaly that comes from the Fermi surface.", "Wavevectors q are in the reciprocal axes of the conventional cell.", "The values leave out spin–orbit coupling.", "The remaining notes are on the crystal's structure and ground state.", "Without a U, r²SCAN can turn an insulating oxide or halide with moments into a metal.", "r²SCAN can give a metal moments that are too large, or that the real one lacks, and can choose the wrong order."], "caution": "The crystal's structure or ground state is in some doubt; see the notes after the results.", "values": {"conductivity_W_per_m_K": 2.7, "conductivity_by_axis_W_per_m_K": {"a": 3.3, "b": 3.3, "c": 1.6}, "isotopically_pure_conductivity_W_per_m_K": 2.7, "conductivity_in_100_nm_grains_W_per_m_K": 2.2, "conductivity_by_axis_within_one_100_nm_grain_W_per_m_K": {"a": 2.7, "b": 2.7, "c": 1.3}, "frequency_below_which_heat_is_carried_in_100_nm_grains_cm-1": {"50%": 65, "90%": 167}, "percent_of_heat_by_the_lowest_three_branches_in_100_nm_grains": 83, "lattice_thermal_diffusivity_mm2_per_s": 1.0, "isochoric_heat_capacity_MJ_per_m3_K": 2.67, "heat_carriers": {"median_free_path_nm": 14, "median_speed_km_per_s": 2.3, "median_lifetime_ps": 5.8, "percent_of_heat_capacity_that_carries_half_the_heat": 1.3}, "heat_carriers_along_the_best_direction": {"median_speed_km_per_s": 1.9, "median_lifetime_ps": 5.4, "percent_of_heat_capacity_that_carries_half_the_heat": 0.78}, "heat_carriers_along_the_worst_direction": {"median_speed_km_per_s": 1.5, "median_lifetime_ps": 7.2, "percent_of_heat_capacity_that_carries_half_the_heat": 0.54}, "frequency_below_which_heat_is_carried_cm-1": {"50%": 61, "90%": 151}, "percent_of_heat_by_frequency_cm-1": {"0 to 50": 39, "50 to 100": 45, "100 to 150": 6, "150 to 200": 3, "200 to 250": 2, "250 to 300": 2, "over 300": 4}, "percent_of_heat_by_branch": {"1": 24, "2": 24, "3": 38, "4": 1, "5": 1, "6": 2, "7 to 27": 10}, "modes_that_carry_the_most_heat": [{"branch": 3, "at": "q = (1/11, 0, 0)", "equivalent_wavevectors": 6, "frequency_cm-1": 38, "speed_km_per_s": 5.7, "lifetime_ps": 22, "percent_of_heat": 8.6}, {"branch": 3, "at": "q = (1/11, 0, 1/9)", "equivalent_wavevectors": 12, "frequency_cm-1": 46, "speed_km_per_s": 5.0, "lifetime_ps": 8.5, "percent_of_heat": 4.8}, {"branch": 1, "at": "q = (1/11, 0, 1/9)", "equivalent_wavevectors": 12, "frequency_cm-1": 24, "speed_km_per_s": 2.7, "lifetime_ps": 18, "percent_of_heat": 2.9}, {"branch": 3, "at": "q = (2/11, 0, 1/9)", "equivalent_wavevectors": 12, "frequency_cm-1": 78, "speed_km_per_s": 4.8, "lifetime_ps": 6.4, "percent_of_heat": 2.5}, {"branch": 3, "at": "q = (1/11, 1/11, 0)", "equivalent_wavevectors": 6, "frequency_cm-1": 65, "speed_km_per_s": 5.4, "lifetime_ps": 8.3, "percent_of_heat": 2.3}, {"branch": 2, "at": "q = (1/11, 0, 1/9)", "equivalent_wavevectors": 12, "frequency_cm-1": 25, "speed_km_per_s": 2.7, "lifetime_ps": 14, "percent_of_heat": 2.2}, {"branch": 3, "at": "q = (0, 0, 1/9)", "equivalent_wavevectors": 2, "frequency_cm-1": 28, "speed_km_per_s": 3.9, "lifetime_ps": 27, "percent_of_heat": 2.0}, {"branch": 3, "at": "q = (2/11, 0, 0)", "equivalent_wavevectors": 6, "frequency_cm-1": 75, "speed_km_per_s": 5.2, "lifetime_ps": 7.1, "percent_of_heat": 1.7}], "heat_capacity_weighted_anharmonic_linewidth_percent_of_frequency": 3.2, "cubic_forces_at_classical_thermal_displacements_percent_of_harmonic": 21, "four_phonon_percent_of_heat_carrying_phonons_scattering": 8, "tunnelling_percent_of_conductivity": 9}, "structure": {"cell": {"a": 5.263, "c": 5.395}, "sites": [["Sr", "1a", 0, 0, 0], ["Pt", "1d", "1/3", "2/3", 0.5], ["Sb", "1f", "2/3", "1/3", 0.5], ["O", "6l", 0.0024, 0.3713, 0.2982]], "relaxed_in": "r²SCAN", "starting_structure": "a calculated one from the Alexandria database"}, "ground_state": {"method": "r²SCAN", "program": "dft", "energy_above_hull_meV_per_atom": 51, "magnetic_order": "ferromagnetic"}, "notes_on_the_results": {"notes": ["The conductivity would be 8% higher without four-phonon scattering, and unchanged in the relaxation-time approximation.", "Our own correction for the longest sound waves, which phono3py's mesh samples poorly, gives 10% of the conductivity.", "The grains' walls are taken to scatter every phonon. The conductivity in grains includes 0.25 W/(m K) of tunnelling, which was calculated again with the walls' scattering added to the modes' widths. The values by axis within one grain include tunnelling.", "Tunnelling isn't calculated again for the mean values without four-phonon scattering and with one isotope of each element, but is held at 0.25 W/(m K).", "By the fitted force constants, the lowest optical mode at Γ is 126 cm⁻¹, moving the atoms mostly perpendicular to c, with 82% of its kinetic energy on Sr; and the lowest mode of the waves that double the cell, at L, is 52 cm⁻¹, moving the atoms mostly perpendicular to c, with 30% of its kinetic energy on Pt, 30% on Sr, 22% on Sb and 18% on O. A mode can be low because its atoms are heavy, so these shares needn't show which atom is held most loosely.", "A separate calculation of its harmonic spectrum, by frozen waves, found no imaginary mode at its own wavevectors.", "The remaining notes are on the crystal's structure and ground state.", "The Pt ions lie on a symmetry axis and, by a rough count from the net moment, may have their d level partly filled. Uniform strains that split it led to no clearly lower state, but no run started from a Jahn–Teller distortion that alternates from ion to ion. So r²SCAN could have missed a gap that needs such a distortion, or an order of the orbitals or charges."]}, "run_times": {"this_property": ["Drawing of randomly displaced supercells: 1 s on 4 vCPUs (AMD EPYC).", "r²SCAN single point, 162 runs (spin-polarised): from 17 s (27 atoms, 45 k-points) to 2.0 min (45 atoms, 98 k-points) on 16 vCPUs, summing to 1.7 h.", "phono3py and FourPhonon, phonon Boltzmann transport with three-phonon scattering and randomly sampled four-phonon processes, after a fit of force constants to given forces (9 atoms, 1,089 three-phonon q-points): 4.1 min on 16 vCPUs (AMD EPYC).", "Together these used 28 vCPU-hours."]}}